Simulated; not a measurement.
{"formula": "Ba3S4I2", "space_group": "C2/c", "property": "point defect", "of": {"defect": "Te on I's site"}, "method": {"name": "HSE06 supercell at one k-point, with the atoms held where r²SCAN+rVV10 left them after a search in PBEsol, and corrected for its size", "program": "VASP 6.6.1, with our DFT code for the band gap and the permittivities, and pydefect 0.10.1 for the correction"}, "notes": ["Charges from +1 to −1 were calculated, in a supercell of 54 atoms whose images lie 10.1 Å apart. There, at one mean-value k-point, away from Γ, VASP relaxed ten defect structures with PBEsol, and then, with r²SCAN+rVV10, the best at each charge that the defect held. A relaxation stops, often at its first step in the second functional, once it is predicted to gain under 4 meV more in the first or 8 meV in the second, and that gain is counted. One that runs out of steps may have up to 50 meV left. The size correction (after Kumagai and Oba) uses a static permittivity of 8.4 to 9.7 by axis.", "VASP then ran HSE06 on three of the defect's structures and on the perfect cell, with the atoms held. Those are the states that were stable in r²SCAN or might become so, and the hybrid hasn't tested any other charge. The valence-band top is the perfect cell's highest level, moved by r²SCAN's step from its k-point to the true top, and the gap of 3.3 eV is HSE06's by our DFT code. These values leave out spin–orbit coupling, which hardly changes the ground state's gap.", "Only the nearest neighbours are listed, so longer bonds may be left out.", "The remaining notes are on the crystal's structure and ground state.", "The gap in r²SCAN+rVV10 is typically 20 to 30% too narrow, by our tests."], "caution": "Some of these results are doubtful; see the notes after them.", "structure": {"cell": {"a": 14.568, "b": 10.126, "c": 8.216, "beta": 101.91}, "sites": [["Ba", "4e", 0, 0.1776, 0.25], ["Ba", "8f", 0.1725, 0.4114, 0.7408], ["S", "8f", 0.0335, 0.4078, 0.9959], ["S", "8f", 0.2014, 0.2901, 0.4001], ["I", "8f", 0.1328, 0.0983, 0.9239]], "relaxed_in": "r²SCAN+rVV10", "starting_structure": "a calculated one from the Open Quantum Materials Database"}, "values": {"host_band_gap_eV": 3.25, "stable_charges": [1, -1], "transition_levels": [{"charges": "+1/-1", "above_valence_band_eV": 0.88, "below_conduction_band_eV": 2.37}]}, "ground_state": {"method": "r²SCAN+rVV10", "program": "our DFT code", "energy_above_hull_meV_per_atom": 0, "magnetic_order": "none"}, "notes_on_the_results": {"notes": ["As the Fermi level rises through the gap, the defect's charge goes from +1 to −1. (+1/−1) lies 0.88 eV above the valence-band top and 2.37 eV below the conduction-band bottom. It takes more than one electron at once (negative U), and there the charge 0 lies 0.11 eV higher.", "Counting from the valence-band top, the study from r²SCAN+rVV10's energies, in the same gap, has (+1/0) at 0.80 eV; (0/−1) at 0.82 eV.", "At a charge of −1, it has 5 Ba at 3.42 to 3.77 Å and 5 S at 3.48 to 4.33 Å, where I had 5 Ba at 3.52 to 3.88 Å and 5 S at 3.55 to 4.30 Å. At a charge of +1, it has 3 S at 2.51 to 4.19 Å and 3 Ba at 3.42 to 3.72 Å, where I had 5 Ba at 3.52 to 3.88 Å and 5 S at 3.55 to 4.30 Å (of which 2 Ba are now 3.77 to 4.67 Å away and 2 S are now 3.86 to 4.82 Å away), and lies 0.9 Å off the site.", "HSE06 often makes so wide a gap too narrow, by a few tenths of an eV or, in the widest, by over 2 eV, so levels may lie further from one edge or both than is given, and one just inside the true gap may be missed."], "on_the_method": {"known_error": "Only two deep acceptors' levels were checked, which were 0.06 and 0.13 eV deeper than measured."}}, "run_times": {"this_property": ["Our DFT code, r²SCAN single point (18 atoms, 18 k-points): 14 s on 4 vCPUs (AMD EPYC).", "Our DFT code, r²SCAN single point (18 atoms, 72 k-points): 11 s on 16 vCPUs (AMD EPYC).", "Our DFT code, r²SCAN single point with band energies, 3 runs (18 atoms, 18 k-points): from 10 s (bands at 17 k-points) to 17 s (bands at 68 k-points) on 16 vCPUs (AMD EPYC), summing to 41 s.", "Our DFT code, HSE06 single point with band energies (18 atoms, 18 k-points, bands at 2 k-points): 2.5 min on 32 vCPUs (AMD EPYC).", "Our DFT code, r²SCAN single point with band energies (18 atoms, 36 k-points, bands at 4 k-points): 23 s on 4 vCPUs (AMD EPYC).", "Our DFT code, r²SCAN DFPT Γ-point phonons, permittivity and Born charges with their ground state (18 atoms, 30 k-points, further k-points of its own for the field's response): 71 s on 16 vCPUs (AMD EPYC).", "pydefect, finite-size charge corrections, 11 runs: 2 to 3 s each on 4 vCPUs (AMD EPYC), summing to 25 s.", "Its runs, timed or not, include those on the perfect crystal, and the semilocal search for the defect's structures."]}}